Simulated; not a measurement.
{"formula": "MnIr3", "space_group": "I4/mmm", "property": "electric field gradients and quadrupole couplings", "method": {"name": "r²SCAN", "program": "dft", "known_error": "These runs use the DFT code's usual PAW data, as the ground state did."}, "notes": ["The gradients are for atoms at rest. Vzz is the tensor's principal value of largest size. A coupling is the size of eQVzz/h, for the isotope's tabulated quadrupole moment Q (Stone, IAEA, INDC(NDS)-0833, 2021). A site's number counts its element's sites in the structure's order.", "Spin–orbit coupling is left out, which can move the gradients at and beside Ir. In our tests it moved some heavy elements' by next to nothing, and Bi's in Bi₂Se₃ by over half.", "The gradients are those of the magnetic state, whose order, uneven filling of the orbitals or slight distortion can give a site a gradient or an asymmetry that the structure's symmetry forbids. Where it makes a site's atoms differ, the largest is given. An NQR line leaves out the hyperfine field of that order, which would split it.", "The remaining notes are on the crystal's structure and ground state.", "r²SCAN can give a metal moments that are too large, or that the real one lacks, and can choose the wrong order."], "caution": "Some of these results are doubtful; see the notes after them.", "values": {"sites": {"Mn": {"Vzz_1e21_V_per_m2": -0.76, "asymmetry": 0.0, "isotope": "55Mn", "quadrupole_coupling_size_MHz": 6.05, "highest_NQR_line_MHz": 1.81}, "Ir1": {"Vzz_1e21_V_per_m2": -4.73, "asymmetry": 0.0, "Vzz_axis": "along c", "isotope": "191Ir", "quadrupole_coupling_size_MHz": 93.3, "highest_NQR_line_MHz": 46.6}, "Ir2": {"Vzz_1e21_V_per_m2": 4.16, "asymmetry": 0.0, "Vzz_axis": "along c", "isotope": "191Ir", "quadrupole_coupling_size_MHz": 82.1, "highest_NQR_line_MHz": 41.1}}}, "structure": {"cell": {"a": 3.817, "c": 7.659}, "sites": [["Mn", "2a", 0, 0, 0], ["Ir", "2b", 0, 0, 0.5], ["Ir", "4d", 0, 0.5, 0.25]], "relaxed_in": "r²SCAN", "starting_structure": "a calculated one from the Alexandria database"}, "ground_state": {"method": "r²SCAN", "program": "dft", "energy_above_hull_meV_per_atom": 16, "magnetic_order": "antiferromagnetic"}, "notes_on_the_results": {"notes": ["By Löwdin's projections in the DFT code, Ir1's d orbitals hold 7.92 electrons, and dxy + dx²−y² − (dxz + dyz)/2 − dz² is +0.07, with z along the axis of Vzz; Ir2's d orbitals hold 7.96 electrons, and dxy + dx²−y² − (dxz + dyz)/2 − dz² is −0.03, with z along the axis of Vzz. These counts move charge from anions to cations, so they compare only between sites with like neighbours, and to about 0.03 electron. A positive imbalance makes Vzz more positive, but uneven p orbitals, which aren't counted, often outweigh it.", "The gradient at Ir1 and Ir2 is less sure than the known error says.", "At Mn, a coarser mesh of k-points may change the gradient by up to a quarter, or by 0.04 × 10²¹ V/m² where it is small.", "The remaining notes are on the crystal's structure and ground state.", "Learned potentials relaxed some other structures of this formula and put them higher, and DFT didn't calculate them, so one may still be lower."]}, "run_times": {"this_property": ["r²SCAN single point with electric field gradients (8 atoms, 3,584 k-points, spin-polarised): 92 s on 16 vCPUs (Intel Xeon).", "r²SCAN single point with electric field gradients on a coarser k-mesh as a check (8 atoms, 1,690 k-points, spin-polarised): 2.7 min on 4 vCPUs (Intel Xeon).", "r²SCAN single point (8 atoms, 810 k-points, spin-polarised): 36 s on 4 vCPUs (AMD EPYC).", "Together these used 38 vCPU-minutes."]}}